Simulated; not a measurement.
{"formula": "EuGdCuS3", "space_group": "Cmcm", "property": "relaxed structure and formation energy", "method": {"name": "r²SCAN", "program": "dft", "known_error": "On compounds other than oxides and halides in our tests, it missed measured formation enthalpies by 0.06 eV per atom and volumes by 1.6% on average. Its competing phases and elements may have used any of our builds. Put on one zero, their energies agreed within 0.13 meV per atom in nine of ten, but about one magnetic run in fifty ended in another state."}, "notes": ["A learned potential took the relaxation's first steps, and DFT finished it. No distortion of lower symmetry was looked for, except any that an order of spins or orbitals brings, so the crystal may be unstable against one.", "The hull is built from a list of measured and predicted phases of these elements, in the same method. Most of those were relaxed by a learned potential and then loosely by DFT, which in a few left the potential's cell as it was.", "In our tests the cohesive energies of 22 transition metals missed by 0.4 eV per atom on average, and a compound carries its elements' errors in proportion.", "A label such as S1 counts that element's sites, in the structure's order.", "r²SCAN can make the volume of a compound of divalent Eu 5% too small.", "Its gap is called direct or indirect in the zone of the magnetic cell, which is twice as large as the crystal's primitive cell and folds its bands. r²SCAN puts europium's filled 4f states too high, so the real gap may be much wider than r²SCAN's.", "r²SCAN can choose the wrong magnetic order, or give one to a crystal that really has none."], "values": {"formation_energy_eV_per_atom": -1.912, "energy_above_hull_meV_per_atom": 0, "cohesive_energy_eV_per_atom": 5.07, "band_gap_eV": 0.22, "gap_is_direct": true, "least_direct_gap_eV": 0.22, "density_g_per_cm3": 6.02, "volume_Å3_per_atom": 21.57, "magnetic_order": "antiferromagnetic", "kind_of_order_is_decided_in_this_method": true, "net_moment_μB_per_formula_unit": 0.0, "dimensions_of_bonding": 3, "is_polar": false, "nearest_neighbours_Å": {"Cu–S": 2.32, "Gd–S": 2.76, "Eu–S": 2.94}, "neighbours": {"Eu": "8 S (2 at 2.94, 4 at 3.01 and 2 at 3.64 Å) and 3 Cu (2 at 3.47 and 1 at 3.53 Å) [1 more S at 4.20 Å]", "Gd": "6 S (4 at 2.76 and 2 at 2.77 Å) and 4 Cu at 3.26 Å [GdS₆ octahedron]", "Cu": "4 S (2 at 2.32 and 2 at 2.38 Å) and 4 Gd at 3.26 Å [CuS₄ tetrahedron, angles 102 to 111°]", "S1": "2 Cu at 2.38 Å (111° apart), 2 Gd at 2.77 Å and 2 Eu at 2.94 Å", "S2": "1 Cu at 2.32 Å, 2 Gd at 2.76 Å and 3 Eu (2 at 3.01 and 1 at 3.64 Å)"}, "shortest_distances_of_other_pairs_Å": {"Eu–Eu": 3.92, "Gd–Gd": 3.92, "Cu–Cu": 3.92}, "lowest_mixture_of_other_formulas": [{"formula": "EuGd2S4", "space_group": "Pnma", "share_of_atoms": 0.389, "formation_energy_eV_per_atom": -2.403, "structure_is_by_analogy": true}, {"formula": "Eu2CuS3", "space_group": "Pnma", "share_of_atoms": 0.333, "formation_energy_eV_per_atom": -1.831, "structure_is_by_analogy": true}, {"formula": "GdCuS2", "space_group": "P2_1/c", "share_of_atoms": 0.222, "formation_energy_eV_per_atom": -1.59, "structure_is_from": "the Materials Project"}, {"formula": "Cu", "share_of_atoms": 0.056}], "energy_above_that_mixture_meV_per_atom": -13}, "structure": {"cell": {"a": 3.924, "b": 12.786, "c": 10.319}, "sites": [["Eu", "4c", 0, 0.2494, 0.25], ["Gd", "4a", 0, 0, 0], ["Cu", "4c", 0, 0.5257, 0.25], ["S", "4c", 0, 0.9209, 0.25], ["S", "8f", 0, 0.3605, 0.575]], "relaxed_in": "r²SCAN", "before_relaxation": {"source": "a calculated one from the Open Quantum Materials Database", "space_group": "Cmcm", "cell": {"a": 3.898, "b": 12.689, "c": 10.238}, "sites": [["Eu", "4c", 0, 0.2511, 0.25], ["Gd", "4a", 0, 0, 0], ["Cu", "4c", 0, 0.5308, 0.25], ["S", "4c", 0, 0.921, 0.25], ["S", "8f", 0, 0.3568, 0.5718]]}}, "notes_on_the_results": {"notes": ["Through its 8 S, Eu shares faces with 2 Eu, edges with 4 Eu, 6 Gd and 3 Cu, and corners with 4 Gd and 4 Cu. Through its 6 S, Gd shares edges with 6 Eu, 2 Gd and 4 Cu, and corners with 4 Eu and 2 Gd (Gd–S–Gd 137°). Through its 4 S, Cu shares edges with 3 Eu and 4 Gd, and corners with 4 Eu and 2 Cu (Cu–S–Cu 111°).", "The formation energy is relative to distorted bcc Eu (antiferromagnetic in r²SCAN), ferromagnetic hcp Gd, fcc Cu and orthorhombic S₈.", "Another structure of this formula, one built by analogy with a form of SrGdCuS₃, in space group Pnma, lies 4 meV per atom below the crystal, which counts as a tie, and has nearly the same volume.", "The relaxed crystal is itself among the listed phases, one built by analogy with a form of EuTmCuS₃."]}, "run_times": {"relaxation_and_ground_state": ["The learned potential PET-OMat, first guess at the structure, which DFT may not use (12 atoms): 10 s on 4 vCPUs (AMD EPYC).", "r²SCAN single point, 9 runs (12 atoms, spin-polarised): from 25 s to 41 s (both of those: 81 k-points, light settings) on 4 vCPUs (Intel Xeon), summing to 4.6 min.", "r²SCAN single point, 12 runs (spin-polarised): from 16 s (24 atoms, 40 k-points, light settings) to 64 s (48 atoms, 24 k-points, light settings) on 16 vCPUs (Intel Xeon), summing to 5.8 min.", "r²SCAN relaxation (12 atoms, 80 k-points, spin-polarised, 6 steps): 19 s on 16 vCPUs (Intel Xeon).", "r²SCAN single point with band energies, 2 runs (24 atoms, 90 k-points, spin-polarised): 48 s (bands at 27 k-points) and 2.3 min (bands at 78 k-points) on 16 vCPUs (Intel Xeon).", "Together these used 2.8 vCPU-hours."]}}